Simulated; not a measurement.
{"formula": "Ti3Pt2Ga", "space_group": "P4/mmm", "property": "orbital make-up of the electronic states", "method": {"name": "r²SCAN, with Löwdin's projections of the states", "program": "our DFT code", "known_error": "In our tests on 61 crystals, our DFT code and VASP agreed within 0.05 eV on a centre and 1 point on a share nine times in ten, but another choice of orbitals often changes a share by 10 to 60% of itself, and typically moves a centre by 0.1 eV, or by 0.3 for an early metal's d and 0.7 for a metal's p."}, "notes": ["Our DFT code projects the states on free atoms' orbitals, made orthogonal by Löwdin's method, and our own script averages over energy, so counts and shares are approximate.", "A shell's centre is the mean energy of the middle 80% of its filled states, over all its element's atoms, and its marks are the means around their 10% and 90% points. Its count includes its share of the bonds, so a formally empty shell has one too.", "Energies are from the Fermi level, and states are counted down to −12 eV, or −17 for Ti 3d, Ga 4s and Ga 4p. A shell may have gaps between its marks, so its centre is a mean and needn't be a level. Weight in a distant band can pull a mark far out, and the centre too.", "Densities of states are of both spins, and are converged to about 5%, except beside narrow peaks and in dips. Those at the Fermi level are averaged over about 0.1 eV, so beside a steep edge they take in its tail.", "The rest of the states lies in shells that aren't named, such as most elements' outer s, or in no orbital, as between the atoms. Most metals' empty p shells aren't projected on, so their neighbours' counts and shares take in part of that weight.", "These states are calculated without spin–orbit coupling, which would split Pt 5d.", "The remaining notes are on the crystal's structure and ground state.", "r²SCAN can give a metal moments that are too large, or that the real one lacks, and can choose the wrong order."], "caution": "The crystal's structure or ground state is in some doubt; see the notes after the results.", "structure": {"cell": {"a": 2.817, "c": 11.719}, "sites": [["Ti", "1a", 0, 0, 0], ["Ti", "2g", 0, 0, 0.3293], ["Pt", "2h", 0.5, 0.5, 0.1657], ["Ga", "1d", 0.5, 0.5, 0.5]], "relaxed_in": "r²SCAN", "starting_structure": "a calculated one from the Alexandria database"}, "values": {"filled_shells": {"Ti 3d": {"electrons_per_atom": 2.9, "centre_eV": -2.05, "lower_mark_eV": -5.4, "upper_mark_eV": -0.3}, "Pt 5d": {"electrons_per_atom": 8.9, "centre_eV": -4.2, "lower_mark_eV": -5.8, "upper_mark_eV": -2.3}, "Ga 4s": {"electrons_per_atom": 1.1, "centre_eV": -7.0, "lower_mark_eV": -9.7, "upper_mark_eV": -3.2}, "Ga 4p": {"electrons_per_atom": 2.5, "centre_eV": -3.32, "lower_mark_eV": -7.6, "upper_mark_eV": -1.2}}, "states_at_the_fermi_level_per_eV_per_atom": 0.55, "mean_states_per_eV_per_atom_in_ranges_from_the_fermi_level": {"−1.5 to 0 eV": 0.69, "−0.3 to 0 eV": 0.54, "0 to 0.3 eV": 0.62, "0 to 1.5 eV": 0.95}, "shares_at_the_fermi_level_percent": {"Ti 3d": 74, "Pt 5d": 14, "Ga 4p": 4, "Ga 4s": 1, "the rest": 8}, "states_at_the_fermi_level_per_eV_per_atom_of_its_element": {"Ti 3d": 0.81, "Pt 5d": 0.22, "Ga 4s": 0.029, "Ga 4p": 0.12}}, "ground_state": {"method": "r²SCAN", "program": "our DFT code", "energy_above_hull_meV_per_atom": 30, "magnetic_order": "antiferromagnetic", "kind_of_order_is_decided_in_this_method": false}, "notes_on_the_results": {"notes": ["Within 1.5 eV of the Fermi level the density of states, per eV and atom and averaged over about 0.1 eV, is highest (1.43) at +1.20 eV. Within 1.5 eV of the Fermi level it is lowest (0.53) at −0.10 eV.", "The remaining notes are on the crystal's structure and ground state.", "The magnetic order is undecided, since the lowest states are too close to rank with confidence."]}, "run_times": {"this_property": ["Our DFT code, r²SCAN single point with density of states (12 atoms, 507 k-points, 1,587-point k-mesh for the density of states, spin-polarised): 36 s on 16 vCPUs (AMD EPYC)."]}}